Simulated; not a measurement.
{"formula": "CsI", "space_group": "Pm-3m", "property": "a first look at the phonon spectrum and its stability", "method": {"name": "harmonic phonons in a learned potential, starting from the crystal as relaxed in r²SCAN+rVV10", "program": "the learned potential PET-MAD", "settings": {"potential": "PET-MAD"}, "run_in": "PET-MAD", "by_quantity": ["standard entropy: PET-MAD, harmonic, on a structure that the potential relaxed and DFT didn't, at 298 K", "heat capacity: PET-MAD, harmonic, at constant volume, on a structure that the potential relaxed and DFT didn't, at 298 K", "highest phonon at Γ without LO–TO splitting: PET-MAD, harmonic, on a structure that the potential relaxed and DFT didn't"], "in_general": "The potential, and not DFT, relaxes the crystal. Force constants come from moving each atom in a supercell. A potential has no electric fields or spins, so the LO–TO splitting is missing. In PET-MAD, 14 of 217 non-magnetic crystals known at room temperature have imaginary modes, and nine in ten of the stable ones' entropies lie within 8% of measured ones (CRC Handbook; Robie and Hemingway, 1995). The potential gives the forces, and no DFT is run. Our own scripts relax the crystal, and find the force constants and frequencies at the calculated wavevectors. phonopy interpolates, and the scripts sum over its modes."}, "notes": ["Harmonic phonons in the learned potential PET-MAD, which learned r²SCAN, from moving each atom in a supercell at least 26 Å across. The potential itself relaxed the crystal, to 48.57 Å³ per atom, and every value here is for that structure, which DFT didn't relax. The potential has no electric fields, so a polar insulator's LO–TO splitting is missing, and the top of its spectrum may be too low.", "Dispersion: every mode's frequency in cm⁻¹ along three lines from Γ, in the reciprocal axes of the conventional cell, up to the wave that doubles the primitive cell. A point with * is interpolated."], "structure": {"cell": {"a": 4.537}, "sites": [["Cs", "1a", 0, 0, 0], ["I", "1b", 0.5, 0.5, 0.5]], "relaxed_in": "r²SCAN+rVV10", "starting_structure": "a measured one from the Crystallography Open Database"}, "values": {"has_no_imaginary_phonon_by_a_learned_potential": true, "lowest_optical_phonon_at_Γ_(negative_if_imaginary)_by_a_learned_potential_in_cm⁻¹": 59, "highest_phonon_at_Γ_without_the_LO_shift_by_a_learned_potential_in_cm⁻¹": 59, "lowest_phonon_among_the_waves_that_double_the_cell_(negative_if_imaginary)_by_a_learned_potential_in_cm⁻¹": 37, "most_imaginary_phonon_(negative_or_0_if_there_is_none)_by_a_learned_potential_in_cm⁻¹": 0, "top_of_the_phonon_spectrum_by_a_learned_potential_in_cm⁻¹": 85, "mean_phonon_frequency_by_a_learned_potential_in_cm⁻¹": 51, "ratio_of_the_lowest_phonon_gap's_upper_edge_to_its_lower_(1_if_there_is_no_gap)_by_a_learned_potential": 1, "zero-point_energy_by_a_learned_potential_in_meV_per_atom": 9.5, "vibrational_entropy_at_298_K_by_a_learned_potential_in_J/(K·mol_of_atoms)": 60.9, "harmonic_heat_capacity_at_298_K_by_a_learned_potential_in_J/(K·mol_of_atoms)": 24.8}, "notes_on_the_results": {"notes": ["Stability: no mode is imaginary at the wavevectors that were calculated, and the interpolation finds none between them, though it can miss a weak instability to a uniform strain.", "At Γ the optical modes are at 59 (×3) cm⁻¹. The whole spectrum's top is 85 cm⁻¹.", "On the zone's boundary, where a wave doubles the cell, the lowest mode at each point is 37 cm⁻¹ at M, 40 cm⁻¹ at X and 53 cm⁻¹ at R. The softest has 100% of its kinetic energy on Cs. Cs moves furthest.", "The spectrum has no gap wider than 6 cm⁻¹.", "The mean frequency is 51 cm⁻¹. By element it is 49 for Cs and 54 for I. At 298 K the root-mean-square displacement along one axis is 0.178 Å for Cs and 0.168 Å for I.", "The zero-point energy is 9.5 meV per atom, and the vibrational free energy, with it, is −111 meV per atom at 298 K, −332 at 600 K and −685 at 1000 K. At 298 K the entropy is 60.9 and the heat capacity at constant volume 24.8 J/(K·mol of atoms), which is 99% of 3R. These leave out anharmonicity, thermal expansion and any part of the electrons or spins.", "Along (ζ, 0, 0), ζ = 0: 0 (×3), 59 (×3); ζ = 1/8*: 11 (×2), 21, 58 (×2), 73; ζ = 1/4: 22 (×2), 41, 54 (×2), 85; ζ = 3/8*: 33 (×2), 48 (×2), 57, 81; ζ = 1/2: 40 (×2), 43 (×2), 69, 71.", "Along (ζ, ζ, 0), ζ = 0: as above; ζ = 1/8*: 16, 18, 28, 58, 61, 77; ζ = 1/4: 28, 32, 50, 51, 65, 70; ζ = 3/8*: 36, 40, 43, 52, 66, 68; ζ = 1/2: 37, 41, 43 (×2), 70 (×2).", "Along (ζ, ζ, ζ), ζ = 0: as above; ζ = 1/8: 21 (×2), 33, 59 (×2), 80; ζ = 1/4: 38 (×2), 53, 61 (×2), 62; ζ = 3/8: 49, 49 (×2), 62 (×2), 63; ζ = 1/2: 53 (×3), 63 (×3)."]}, "run_times": {"this_calculation": ["The learned potential PET-MAD, relaxation, and finite-displacement phonons in a supercell (256 atoms, 12 displacements): 14 s on 4 vCPUs (AMD EPYC).", "phonopy, phonon spectrum and thermal properties from given force constants (2 atoms): 2 s on 4 vCPUs (AMD EPYC).", "phonopy, phonon dispersion from given force constants (2 atoms): 1 s on 4 vCPUs (AMD EPYC).", "Together these used 68 vCPU-seconds."]}}